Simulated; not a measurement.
{"formula": "LiYbCu2P2", "space_group": "P-3m1", "property": "surface energy and work function", "of": {"face": "(0 1 -1 1)", "termination": "half a plane of Li, with Cu at 0.51 Å beneath it as cut"}, "method": {"name": "r²SCAN on a slab", "program": "dft", "known_error": "In our r²SCAN tests on four faces of Fe and Ni, work functions were 0.25 to 1.0 eV too low, and Fe's mean surface energy matched measurement; other magnets' are untested."}, "notes": ["The slab was started in the crystal's magnetic order, and no other was tried at the face.", "Its f electrons can settle in other orbitals than the crystal's, which isn't checked directly. In our tests that moved a metal's surface energy by about 0.1 J/m², and made an oxide's far too high.", "The surface stress is rough: in our test on one face of a metal, it went from 0.8 to 1.9 N/m with the mesh and the thickness.", "The moments are sizes, for each element's outermost atoms, however deep those lie. Each is within a sphere whose radius is about 0.4 of its atom's shortest bond, so a change in that bond at the face changes the value by that alone.", "The cut leaves half of one plane on each side, and a face that ends in a whole plane can have very different values.", "The cut breaks 13.7 Yb–Cu (3.17 Å), 10.3 Li–Cu (2.52 Å), 10.3 Li–P (2.76 Å), 6.9 Cu–P (2.33 Å), 6.9 Yb–P (2.86 Å) and 3.4 Li–Yb (3.27 Å) bonds per nm², for the two new faces together.", "The slab is bare and stoichiometric. A learned potential (PET-OMat) chose its cut and starting positions, from which r²SCAN relaxed it, with its middle held. A reconstruction may have been missed, and no other thickness was tried.", "The values leave out spin–orbit coupling.", "The remaining notes are on the crystal's structure and ground state.", "r²SCAN binds trivalent Yb too weakly, by about 0.6 eV for each Yb atom beyond its usual error, and divalent YbCl₂ by 0.4, in our tests against measurement. It also puts Yb's filled 4f levels too high, which narrows the gap of a compound of divalent Yb or closes it."], "caution": "Some of these results are doubtful; see the notes after them.", "structure": {"cell": {"a": 3.955, "c": 6.537}, "sites": [["Li", "1a", 0, 0, 0], ["Yb", "1b", 0, 0, 0.5], ["Cu", "2d", "1/3", "2/3", 0.1642], ["P", "2d", "1/3", "2/3", 0.7641]], "relaxed_in": "r²SCAN", "starting_structure": "a calculated one from the Materials Project", "slab": {"atoms": 48, "thickness_A": 12.1, "surface_cell": {"a": 7.64, "b": 7.91, "gamma": 75.0}}}, "values": {"surface_energy_J_per_m2": 0.89, "work_function_eV": 3.62, "tensile_surface_stress_averaged_over_directions_N_per_m": 1.2, "outer_atoms_move_out_from_slab_middle_A": {"Li": 0.02}, "moment_within_spheres_of_topmost_atoms_μB": {"Yb": 0.36}, "their_moment_within_spheres_in_the_crystal_μB": {"Yb": 0.36}}, "ground_state": {"method": "r²SCAN", "program": "dft", "energy_above_hull_meV_per_atom": 0, "magnetic_order": "antiferromagnetic"}, "notes_on_the_results": {"notes": ["Relaxing moves Cu atoms by up to 1.1 Å, so the values are of a face that has rearranged, and may no longer end as it was cut.", "Another cut of this face gives 0.93 J/m², as the mean of its two sides.", "The remaining notes are on the crystal's structure and ground state.", "DFT often gives a metal weak moments that the real one lacks, so this one's may not be real.", "Spin–orbit coupling takes the ground state's density of states at the Fermi level from 0.69 to 0.98 per eV per atom. So large a change may come from a sharp peak, and is then unreliable.", "Spin–orbit coupling takes the ground state's largest spin moment from 0.38 to 0.23 μB."]}, "run_times": {"this_property": ["The learned potential PET-OMat, first guess at the structure, which DFT may not use (12 atoms): 9 s on 4 vCPUs (Intel Xeon).", "The learned potential PET-OMat, screening and relaxations of candidate slabs, 3 runs (at most 96 atoms): from 84 s (1 face) to 2.8 min (12 faces) on 16 vCPUs, summing to 6.4 min.", "r²SCAN relaxation in a fixed cell, 4 runs (spin-polarised, cell with vacuum): from 78 s (48 atoms, 30 k-points, 5 steps) to 11 min (48 atoms, 25 k-points, 8 steps) on 16 vCPUs, summing to 21 min.", "r²SCAN single point, 7 runs (spin-polarised): from 48 s (12 atoms, 1,232 k-points) to 19 min (48 atoms, 56 k-points, cell with vacuum) on 16 vCPUs, summing to 41 min.", "Together these used 18 vCPU-hours.", "These runs were for 4 cuts of its faces together."]}}